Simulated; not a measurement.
{"formula": "Fr2PdBr6", "space_group": "Fm-3m", "property": "refractive index and optical absorption", "method": {"name": "r²SCAN+rVV10 by independent particles, moved to HSE06's gap, without excitons, local fields, phonons or spin–orbit coupling", "program": "dft", "known_error": "In our tests on 54 crystals with direct gaps over 1.2 eV, it missed the refractive index measured below the gap by 3% on average, while Abbe numbers were about a quarter too high, and absorption near the edge was often only half the measured."}, "notes": ["The onsets share the error of HSE06's gap. In our tests on nine compounds of Pd, Pt or Ir without moments, none an oxide, fluoride or chloride, HSE06 missed the measured gap by 0.3 eV on average, either way.", "The remaining notes are on the crystal's structure and ground state.", "Rough estimates, from structures that learned potentials relaxed, put some other structures of this formula higher, and DFT didn't calculate them.", "Nearly all the compounds of Fr from which the hull is built are copies of like elements' compounds, so a missing competing phase is likelier than usual."], "caution": "Some of these results are doubtful; see the notes after them.", "values": {"refractive_index_at_long_wavelengths": 2.23, "electronic_permittivity": 4.96, "refractive_index_at_589_nm": 2.94, "abbe_number": null, "onset_of_direct_absorption_at_1_per_μm_eV": 2.11, "onset_above_band_gap_eV": 0.5, "onset_of_direct_absorption_at_10_per_μm_eV": 2.27, "direct_absorption_at_589_nm_per_μm": 0.71, "efficiency_of_an_ideal_solar_cell_0.5_μm_thick_by_direct_absorption_percent": 14.8}, "structure": {"cell": {"a": 10.712}, "sites": [["Fr", "8c", 0.25, 0.25, 0.25], ["Pd", "4a", 0, 0, 0], ["Br", "24e", 0.2329, 0, 0]], "relaxed_in": "r²SCAN+rVV10", "starting_structure": "a guess, made by putting other elements into another crystal's structure, with its cell estimated from like compounds, by learned potentials and a fit to DFT's volumes"}, "ground_state": {"method": "r²SCAN+rVV10", "program": "dft", "energy_above_hull_meV_per_atom": 0, "magnetic_order": "none"}, "notes_on_the_results": {"notes": ["Every transition is moved up by 0.77 eV, which makes the least direct gap 1.63 eV, as in HSE06. That is also its band gap, to within 0.02 eV.", "The transition across r²SCAN+rVV10's least direct gap, at X, is forbidden or nearly so: its Kane energy 2|p|²/m is under 0.01 eV. The first transition at that point whose mean Kane energy is 1 eV or more lies 2.21 eV higher.", "Direct absorption that is under 1 per μm, but can still matter in a thick piece, begins at the least direct gap of 1.63 eV.", "Up to 9 eV, the mean ε₂, smoothed by 0.1 eV, has peaks of 8.4 at 2.5 eV and 7.1 at 4.3 eV.", "Light of 589 nm lies above the direct gap, so the index there is the real part of a complex one, which we haven't tested and which can change fast with the wavelength. The index rises by 0.0355 from 656 to 486 nm, for an Abbe number of 55.0, which doesn't count, since the crystal absorbs at or near those wavelengths.", "Sunlight (AM1.5G) offers 25.0 mA/cm² above the band gap of 1.61 eV, of which a film 500 nm thick on a mirror, with no reflection at its front, absorbs 12.4. With only the radiative loss of a perfect absorber with that gap, a film's efficiency would be 14.8%.", "Spin–orbit coupling, which is left out, narrows the band gap by 0.15 eV, but hardly changes the least direct one.", "The remaining notes are on the crystal's structure and ground state.", "In our tests on compounds of Rh, Ir, Pd, Pt or Au with oxygen or a halogen, so narrow a gap in r²SCAN+rVV10 was typically 45 to 65% narrower than HSE06's, which may itself be too wide."]}, "run_times": {"this_property": ["HSE06 single point (9 atoms, 4×4×4 k-mesh): 8 s on 16 vCPUs (AMD EPYC).", "r²SCAN+rVV10 single point with independent-particle optics, 2 runs (9 atoms, 5×5×5 k-mesh): 45 s (1 k-point for the optics, 21 empty bands) and 2.1 min (58 empty bands, k·p interpolation between the k-points) on 4 vCPUs (Intel Xeon).", "Together these used 13 vCPU-minutes."]}}